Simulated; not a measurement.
{"formula": "CaCrF5", "space_group": "C2/c", "property": "phonon spectrum", "method": {"name": "harmonic phonons by finite displacements in r²SCAN+U", "program": "The DFT code for the forces and phonopy 4.13 for the interpolation, with our own scripts for the force constants and sums", "known_error": "In our tests of r²SCAN on magnetic insulators, mostly with a U, the highest optical frequency at Γ, without any longitudinal shift, was typically 1% from the measured one and at worst 35% (17 crystals), and the entropy, which lacks the spins' part, up to 22% too low (4)."}, "notes": ["The force constants are from frozen waves at 6 distinct wavevectors, on a superlattice that is at least 11 Å across.", "The LO–TO splitting is from Born charges and ε∞ found by perturbation theory with PBEsol+U, on the crystal as relaxed in PBEsol+U, with a U of 2.8 eV on Cr, so the longitudinal modes and the highest frequency are less sure than the rest.", "The optical frequencies at Γ are without the shift of the longitudinal modes.", "The sums over the modes are given whether or not the crystal survives to each temperature, and leave out anharmonicity, thermal expansion and the spins' part.", "An instability between the calculated wavevectors could be missed, as could a weak one to a uniform strain.", "The Debye temperature is that of a Debye spectrum with the same mean frequency, and can lie far from the usual one, which rests on the sound waves.", "The dispersion's lines are in the reciprocal axes of the conventional cell, and run from Γ up to the wave that doubles the primitive cell. A point with * is interpolated, which is least sure for the lowest branches, and can make a real mode imaginary. At ζ = 0 the longitudinal modes have their shift for that direction.", "Wavevectors q are in the reciprocal axes of the conventional cell.", "The remaining notes are on the crystal's structure and ground state.", "In our tests on five chlorides and bromides, the gap in r²SCAN with a U was up to 1.5 eV too narrow. We have tested no fluoride, whose gap may be several eV too narrow.", "r²SCAN+U can choose the wrong magnetic order, or give one to a crystal that really has none."], "values": {"has_imaginary_modes": false, "highest_frequency_cm-1": 705, "optical_frequencies_at_gamma_cm-1": [42, 51, 71, 124, 144, 146, 154, 177, 179, 190, 207, 210, 229, 236, 237, 243, 247, 247, 253, 256, 263, 265, 280, 284, 316, 319, 324, 344, 444, 480, 485, 501, 507, 518, 525, 567, 589, 600, 623], "highest_longitudinal_frequency_at_gamma_cm-1": 705, "frequencies_at_zone_boundary_cm-1": {"q = (1/2, 1/2, 0)": [26, 73, 89, 94, 99, 116, 120, 127, 147, 149, 164, 173, 188, 204, 206, 213, 219, 221, 228, 229, 235, 260, 270, 271, 281, 296, 313, 326, 330, 332, 343, 436, 453, 474, 521, 532, 541, 545, 568, 601, 618, 658], "q = (1, 0, 0)": [50, 52, 58, 75, 93, 103, 122, 144, 147, 149, 177, 179, 190, 202, 207, 222, 223, 229, 232, 236, 246, 250, 250, 261, 263, 282, 292, 319, 320, 328, 384, 446, 481, 502, 514, 519, 525, 526, 590, 600, 601, 623], "q = (0, 0, 1/2)": [58, 58, 83, 83, 84, 84, 122, 122, 137, 137, 182, 182, 193, 193, 207, 207, 233, 233, 244, 244, 254, 254, 278, 278, 282, 282, 305, 305, 320, 320, 391, 391, 485, 485, 507, 507, 532, 532, 601, 601, 639, 639], "q = (1/2, 1/2, 1/2)": [61, 85, 85, 93, 99, 110, 129, 136, 142, 146, 168, 172, 189, 197, 216, 218, 235, 236, 240, 242, 245, 248, 254, 258, 267, 274, 317, 324, 338, 342, 371, 376, 457, 465, 521, 525, 549, 551, 602, 614, 626, 629], "q = (1, 0, 1/2)": [76, 76, 90, 90, 99, 99, 144, 144, 160, 160, 175, 175, 188, 188, 207, 207, 210, 210, 228, 228, 234, 234, 275, 275, 279, 279, 304, 304, 352, 352, 382, 382, 495, 495, 507, 507, 530, 530, 594, 594, 634, 634]}, "dispersion_cm-1": {"(ζ, 0, 0)": {"ζ = 0": [0, 0, 0, 42, 51, 71, 124, 144, 146, 154, 177, 179, 190, 207, 211, 229, 236, 237, 243, 247, 251, 256, 263, 265, 280, 281, 284, 316, 319, 324, 356, 444, 480, 485, 501, 507, 518, 525, 589, 601, 623, 705], "ζ = 1/2*": [37, 40, 41, 75, 77, 106, 122, 138, 144, 149, 164, 181, 182, 206, 208, 220, 228, 237, 237, 245, 250, 253, 262, 262, 265, 277, 317, 319, 322, 324, 348, 445, 481, 498, 502, 509, 524, 540, 574, 586, 622, 676], "ζ = 1": [50, 52, 58, 75, 93, 103, 122, 144, 147, 149, 177, 179, 190, 202, 207, 222, 223, 229, 232, 236, 246, 250, 250, 261, 263, 282, 292, 319, 320, 328, 384, 446, 481, 502, 514, 519, 525, 526, 590, 600, 601, 623]}, "(0, ζ, 0)": {"ζ = 0": [0, 0, 0, 42, 51, 71, 124, 144, 147, 154, 177, 181, 207, 209, 210, 229, 236, 237, 243, 247, 247, 253, 263, 265, 281, 283, 299, 316, 319, 328, 344, 444, 480, 485, 501, 518, 525, 567, 589, 590, 623, 631], "ζ = 1/2*": [46, 70, 78, 85, 87, 116, 129, 134, 148, 154, 161, 174, 189, 204, 204, 219, 223, 230, 236, 241, 245, 250, 256, 270, 270, 281, 286, 325, 330, 333, 370, 437, 453, 481, 516, 522, 542, 580, 581, 599, 618, 620], "ζ = 1": [50, 52, 58, 75, 93, 103, 122, 144, 147, 149, 177, 179, 190, 202, 207, 222, 223, 229, 232, 236, 246, 250, 250, 261, 263, 282, 292, 319, 320, 328, 384, 446, 481, 502, 514, 519, 525, 526, 590, 600, 601, 623]}, "(0, 0, ζ)": {"ζ = 0": [0, 0, 0, 42, 51, 71, 124, 146, 154, 160, 177, 179, 190, 207, 210, 229, 236, 237, 243, 247, 247, 256, 263, 263, 265, 281, 284, 316, 324, 342, 367, 444, 480, 485, 505, 507, 518, 551, 589, 601, 623, 646], "ζ = 1/4*": [43, 48, 50, 66, 67, 81, 114, 138, 139, 165, 166, 183, 186, 201, 220, 225, 228, 237, 241, 245, 248, 251, 261, 271, 274, 291, 294, 313, 317, 336, 372, 424, 483, 485, 506, 507, 523, 543, 595, 601, 630, 644], "ζ = 1/2": [58, 58, 83, 83, 84, 84, 122, 122, 137, 137, 182, 182, 193, 193, 207, 207, 233, 233, 244, 244, 254, 254, 278, 278, 282, 282, 305, 305, 320, 320, 391, 391, 485, 485, 507, 507, 532, 532, 601, 601, 639, 639]}}, "density_of_states": {"bin_width_cm-1": 40, "percent_of_modes": [1, 6, 8, 9, 8, 15, 13, 6, 6, 2, 2, 4, 4, 6, 4, 5, 1, 0]}, "mean_frequency_cm-1": 293, "mean_frequency_by_element_cm-1": {"Ca": 232, "Cr": 347, "F": 294}, "debye_temperature_of_the_mean_frequency_K": 561, "widest_gap_cm-1": 7, "branch_groups": [{"branches": 32, "range_cm-1": [0, 446], "kinetic_energy_percent": {"F": 69, "Ca": 18, "Cr": 13}}, {"branches": 10, "range_cm-1": [453, 705], "kinetic_energy_percent": {"F": 80, "Cr": 19}}], "zero_point_energy_meV_per_atom": 54.4, "vibrational_free_energy_meV_per_atom": {"50 K": 54, "100 K": 52, "200 K": 40, "298 K": 20, "600 K": -80, "1000 K": -270}, "vibrational_entropy_J_per_K_mol_atoms": {"50 K": 1.8, "100 K": 6.4, "200 K": 15.9, "298 K": 23.5, "600 K": 39.1, "1000 K": 51.5}, "isochoric_heat_capacity_J_per_K_mol_atoms": {"50 K": 3.8, "100 K": 9.9, "200 K": 17.3, "298 K": 20.6, "600 K": 23.7, "1000 K": 24.5}, "isochoric_specific_heat_at_298_K_J_per_g_K": 0.772, "mean_on_site_force_constant_N_per_m": {"Ca": 145, "Cr": 465, "F": 131}, "rms_displacement_along_one_axis_at_298_K_Å": {"Ca": 0.084, "Cr": 0.074, "F": 0.138}, "rms_displacement_along_one_axis_at_0_K_Å": {"Ca": 0.047, "Cr": 0.038, "F": 0.069}, "rms_displacement_by_axis_at_298_K_Å": {"Ca": {"a": 0.08, "b": 0.086, "c": 0.088}, "Cr": {"a": 0.074, "b": 0.076, "c": 0.071}, "F": {"a": 0.14, "b": 0.134, "c": 0.139}}}, "structure": {"cell": {"a": 8.966, "b": 6.459, "c": 7.535, "beta": 114.91}, "sites": [["Ca", "4e", 0, 0.4554, 0.25], ["Cr", "4a", 0, 0, 0], ["F", "4e", 0, 0.0755, 0.25], ["F", "8f", 0.0124, 0.2933, 0.9712], ["F", "8f", 0.2299, 0.0219, 0.6186]], "relaxed_in": "r²SCAN+U (U = 1 eV on Cr)", "starting_structure": "a measured one from the Crystallography Open Database"}, "ground_state": {"method": "r²SCAN+U", "program": "dft", "energy_above_hull_meV_per_atom": 7, "magnetic_order": "antiferromagnetic"}, "notes_on_the_results": {"notes": ["The zone's boundary is listed only where a wave doubles the cell. The softest mode there has 100% of its kinetic energy on F. F moves furthest.", "The forces are those of its calculated antiferromagnetic order at 0 K."]}, "run_times": {"this_property": ["r²SCAN+U single point, 108 runs (spin-polarised): from 13 s (14 atoms, 96 k-points) to 73 s (28 atoms, 48 k-points) on 16 vCPUs, summing to 51 min.", "PBEsol+U single point (14 atoms, 48 k-points, spin-polarised): 10 s on 4 vCPUs (AMD EPYC).", "PBEsol+U single point (14 atoms, 245 k-points, spin-polarised): 17 s on 16 vCPUs (AMD EPYC).", "PBEsol+U relaxation (14 atoms, 48 k-points, spin-polarised, 5 steps): 9 s on 16 vCPUs (AMD EPYC).", "PBEsol+U single point with band energies, 3 runs (14 atoms, 245 k-points, spin-polarised): from 25 s (bands at 51 k-points) to 36 s (bands at 77 k-points) on 16 vCPUs, summing to 93 s.", "PBEsol+U DFPT permittivity and Born charges with their ground state (14 atoms, 75 k-points, spin-polarised): 1.7 min on 16 vCPUs (AMD EPYC).", "phonopy, phonon spectrum and thermal properties from given force constants (14 atoms): 4 s on 4 vCPUs (AMD EPYC).", "phonopy, phonon density of states from given force constants (14 atoms): 2 s on 4 vCPUs (AMD EPYC).", "phonopy, phonon dispersion from given force constants (14 atoms): 2 s on 4 vCPUs (AMD EPYC).", "Together these used 15 vCPU-hours."]}}